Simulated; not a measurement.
{"formula": "BiCuW2O8", "space_group": "P-1", "property": "point defect", "of": {"defect": "Bi on Cu's site"}, "method": {"name": "HSE06 supercell at one k-point, with the atoms held where r²SCAN left them after a search in PBEsol, and corrected for its size", "program": "VASP 6.6.1, with our DFT code for the band gap and the permittivities, and pydefect 0.10.1 for the correction"}, "notes": ["Charges from +4 to 0 were calculated, in a supercell of 60 atoms whose images lie 9.5 Å apart. There, at one mean-value k-point, away from Γ, VASP relaxed 17 defect structures with PBEsol, and then, with r²SCAN, the best at each charge that the defect held. A relaxation stops, often at its first step in the second functional, once it is predicted to gain under 4 meV more in the first or 8 meV in the second, and that gain is counted. One that runs out of steps may have up to 50 meV left. The size correction (after Kumagai and Oba) uses a static permittivity of 20 to 78 by axis.", "Only the nearest neighbours are listed, so longer bonds may be left out.", "The remaining notes are on the crystal's structure and ground state.", "A measured crystal that otherwise matches it is reported with a distortion to a lower symmetry, which the calculated one lacks.", "r²SCAN binds monovalent Cu in oxides too weakly against divalent Cu and the metal, by about 0.1 eV for each Cu atom in our test against measurement. So it makes Cu₂O unstable against CuO and Cu, though the real one is stable.", "r²SCAN puts Cu's and Ag's filled d levels too high, so such a compound's gap is typically 0.8 to 1.5 eV too narrow, and can close.", "With spin–orbit coupling a gap in r²SCAN is usually too narrow, so it needn't be nearer the real one than the gap without."], "caution": "Some of these results are doubtful; see the notes after them.", "structure": {"cell": {"a": 5.01, "b": 6.052, "c": 6.161, "alpha": 109.45, "beta": 92.08, "gamma": 112.49}, "sites": [["Bi", "1a", 0, 0, 0], ["Cu", "1f", 0.5, 0, 0.5], ["W", "2i", 0.2443, 0.4767, 0.6667], ["O", "2i", 0.003, 0.254, 0.7759], ["O", "2i", 0.032, 0.6899, 0.6623], ["O", "2i", 0.4608, 0.2968, 0.5227], ["O", "2i", 0.4965, 0.7255, 0.9244]], "relaxed_in": "r²SCAN", "starting_structure": "a measured one from the Crystallography Open Database"}, "values": {"host_band_gap_eV": 2.35, "stable_charges": [2, 1, 0], "further_charges_may_be_stable": true, "transition_levels": [{"charges": "+2/+1", "above_valence_band_eV": 1.46, "below_conduction_band_eV": 0.89}, {"charges": "+1/0", "above_valence_band_eV": null, "below_conduction_band_eV": null}]}, "ground_state": {"method": "r²SCAN", "program": "our DFT code", "energy_above_hull_meV_per_atom": 28, "magnetic_order": "none"}, "notes_on_the_results": {"notes": ["VASP then ran HSE06 on four of the defect's structures and on the perfect cell, with the atoms held. Those are the states that were stable in r²SCAN or might become so, and the hybrid hasn't tested any other charge. The valence-band top is the perfect cell's highest level, moved by r²SCAN's step from its k-point to the true top, and the gap of 2.3 eV is HSE06's by our DFT code. These values leave out spin–orbit coupling, which narrows the ground state's gap by 0.41 eV.", "As the Fermi level rises through the gap, the defect's charge goes from +2 to +1, then 0. (+2/+1) lies 1.46 eV above the valence-band top and 0.89 eV below the conduction-band bottom. (+1/0) isn't settled: at a charge of 0, a further electron may well be held like the one before it, but this method can't show by how much. It isn't known whether the defect can turn negative.", "Counting from the valence-band top, the study from r²SCAN's energies, in the same gap, has (+2/+1) at 1.65 eV; (+1/0) at 2.31 eV.", "At a charge of +2, it has 5 O at 2.22 to 2.40 Å, where Cu had 2 O at 1.84 Å, and lies 1.0 Å off the site. At a charge of +1, with one unpaired electron and 80% of the atoms' spin on one W, it has 5 O at 2.22 to 2.47 Å, where Cu had 2 O at 1.84 Å, and lies 1.0 Å off the site.", "At a charge of +1, HSE06 leaves a force of 0.9 eV/Å, net of any in the perfect cell, on an atom, so that state might gain up to some tenths of an eV by relaxing.", "These further numbers aren't settled. By HSE06's own states, at +2, +1 and 0, (+1/0) lies 0.07 eV inside the conduction band.", "The remaining notes are on the crystal's structure and ground state.", "The crystal's relaxation began in space group P1 with 12 atoms in the primitive cell, and ended within 0.03 Å of the higher symmetry of space group P-1."], "on_the_method": {"known_error": "This sort of defect wasn't checked systematically, but donors' levels deeper than 0.1 eV were 0.3 eV from measured ones on average, and anion vacancies' 0.5 eV."}}, "run_times": {"this_property": ["Our DFT code, r²SCAN single point (12 atoms, 64 k-points): 11 s on 4 vCPUs (AMD EPYC).", "Our DFT code, r²SCAN single point (12 atoms, 240 k-points): 10 s on 16 vCPUs (AMD EPYC).", "Our DFT code, HSE06 single point with band energies (12 atoms, 120 k-points, bands at 5 k-points): 4.8 min on 16 vCPUs (AMD EPYC).", "Our DFT code, r²SCAN single point with band energies (12 atoms, 120 k-points, bands at 4 k-points): 25 s on 4 vCPUs (AMD EPYC).", "Our DFT code, r²SCAN DFPT Γ-point phonons, permittivity and Born charges with their ground state (12 atoms, 150 k-points, further k-points of its own for the field's response): 81 s on 16 vCPUs (AMD EPYC).", "pydefect, finite-size charge corrections, 20 runs: 2 to 4 s each on 4 vCPUs, summing to 57 s.", "Its runs, timed or not, include those on the perfect crystal, and the semilocal search for the defect's structures."]}}